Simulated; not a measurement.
{"formula": "Cs2K12Se7", "space_group": "P-6", "property": "Bader charges", "method": {"name": "r²SCAN+rVV10, with Bader's analysis of the density", "program": "our DFT code", "known_error": "In our tests on over 100 crystals, our DFT code's and VASP's mean charges of an element differed by 0.01 e in the median, and by about 0.3 e at most, in perchlorates, where our DFT code's match a calculation with all the electrons."}, "notes": ["A Bader charge is not an oxidation state: in a salt it's usually smaller, and in an alloy it also counts how the atoms share the space.", "Our own script averages the atoms' charges, and gives any maximum of the density on a bond between two like atoms of a non-metal or metalloid to those atoms.", "The remaining notes are on the crystal's structure and ground state.", "The gap in r²SCAN+rVV10 is typically 20 to 30% too narrow, by our tests."], "values": {"mean_charges_e": {"Cs": 0.76, "K": 0.76, "Se": -1.53}, "mean_basin_volumes_Å3": {"Cs": 45.5, "K": 23.6, "Se": 52.3}}, "structure": {"cell": {"a": 13.037, "c": 5.028}, "sites": [["Cs", "1a", 0, 0, 0], ["Cs", "1d", "1/3", "2/3", 0.5], ["K", "3j", 0.0973, 0.3948, 0], ["K", "3j", 0.3889, 0.2148, 0], ["K", "3k", 0.0566, 0.7734, 0.5], ["K", "3k", 0.5479, 0.1143, 0.5], ["Se", "1e", "2/3", "1/3", 0], ["Se", "3j", 0.0819, 0.6303, 0], ["Se", "3k", 0.2579, 0.047, 0.5]], "relaxed_in": "r²SCAN+rVV10", "starting_structure": "a calculated one from the Alexandria database"}, "ground_state": {"method": "r²SCAN+rVV10", "program": "our DFT code", "energy_above_hull_meV_per_atom": 15, "magnetic_order": "none"}, "run_times": {"this_property": ["Our DFT code, r²SCAN+rVV10 single point with Bader charges (21 atoms, 72 k-points): 52 s on 16 vCPUs (Intel Xeon)."]}}